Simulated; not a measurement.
{"formula": "TaRu3", "space_group": "P-6m2", "property": "a calculation that gave no result", "of": {"calculation": "a search for hops corrected by DFT", "settings": {"ion": "Ru", "by": "interstitial", "directions": 1}}, "method": {"name": "a search for hops corrected by DFT, for the crystal as relaxed in r²SCAN", "program": "UPET 0.3.1, and the DFT code"}, "caution": "The crystal's structure or ground state is in some doubt; see the notes after the results.", "structure": {"cell": {"a": 2.754, "c": 8.909}, "sites": [["Ta", "1a", 0, 0, 0], ["Ru", "1b", 0, 0, 0.5], ["Ru", "2h", "1/3", "2/3", 0.2661]], "relaxed_in": "r²SCAN", "starting_structure": "an ordered model of a disordered alloy, made by putting other elements into a structure from the Materials Project or the Crystallography Open Database and relaxing it with the learned potential PET-OMat"}, "ground_state": {"method": "r²SCAN", "program": "dft", "energy_above_hull_meV_per_atom": 311, "magnetic_order": "none"}, "notes_on_the_results": {"notes": ["No barrier is given for interstitial Ru, since DFT didn't settle the interstitial in 10 steps from the learned potential's structure. The search ran in the learned potential PET-OMat, in a supercell of 48 atoms that repeats every 8.9 Å, with the crystal's lattice held. The interstitial is neutral, since the crystal is a metal. As the potential relaxes it in this supercell, without DFT, the interstitial can rest in several forms. Form A is at (0.00, 0.00, 0.11), with 1 Ta at 2.37 Å and 3 Ru at 2.40 Å (1 atom of Ta has moved 1.4 Å). Form B, which is 1.95 eV higher, is spread out, with 3 Ru atoms off their sites in place of 2, whose sites span 2.75 Å. In r²SCAN, form A is the lowest, and form B is 1.81 eV higher. Energies are counted from the interstitial's lowest form, and the potential's values, in the same supercell, are in brackets. Those, and the lengths of the hops, come from structures that the potential relaxed and DFT didn't. The interstitial's hop calculated in r²SCAN is one from form A to form B, in which 3 atoms move together, by 1.57, 1.46 and 0.79 Å, with its saddle at 2.13 eV (2.00). DFT's steps broke off before they had settled the form that is 1.81 eV higher and the saddle at 2.13 eV, so each of those energies is only the last step's, and is no result. The potential's own energies, on structures that it relaxed and DFT didn't, give 2.00 eV in this supercell. Taken as they stand, DFT's give a path in the ab plane at 2.13 eV. That figure comes from a run that broke down, so it is no result. Within one search, any second potential only recalculates the energies, with no atom moved, and its figures aren't given here.", "The remaining notes are on the crystal's structure and ground state.", "Another structure of this formula, one from the Materials Project in space group Pm-3m, lies 246 meV per atom below the crystal."]}, "run_times": {"this_calculation": ["The learned potential PET-MAD, relaxations and nudged elastic bands for an interstitial's hops (49 atoms, at least 5 paths, minima and saddles relaxed again with 289 atoms): 71 min on 16 vCPUs (Intel Xeon).", "The learned potential PET-OMat, relaxations and nudged elastic bands for an interstitial's hops (49 atoms, at least 13 paths, minima and saddles relaxed again with 289 atoms): 79 min on 16 vCPUs (AMD EPYC).", "The learned potential PET-OMat, finite-difference Hessian to precondition DFT's steps, 3 runs (49 atoms): 20 to 21 s each on 4 vCPUs (Intel Xeon), summing to 62 s.", "r²SCAN single point, 25 runs (49 atoms, 5×5×5 k-mesh): 58 s to 4.1 min each on 16 vCPUs (AMD EPYC), summing to 73 min.", "Together these used 59 vCPU-hours."]}}